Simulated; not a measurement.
{"material": "amorphous SiO₂/largely crystalline HfO₂ with an oxide layer of 75% Rb and 25% U", "family": "dipole layers between amorphous silica and largely crystalline hafnia", "design": {"dopant": "Rb", "codopant": "U", "share": 25}, "added_cations_1e14_per_cm2": {"Rb": 5.44, "U": 1.81}, "method": "Learned potentials made this structure. NEP89 quenched the two films, and PET-MAD relaxed them, and then, with every mass set to 25 u, melted the middle of the stack at 5000 K, held it at 3200 K for 4.5 ps, cooled it to 1400 K in 9 ps and then to 100 K, and relaxed it. r²SCAN at 500 eV (PAW, Γ point, dipole correction) then relaxed it for up to 12 steps, towards 0.12 eV/Å. Atoms tagged 0 stayed where the potentials put them, and those tagged 2 moved as one body. The undoped stacks' and crystalline oxides' values were calculated beforehand in the DFT code, with the same PAW files. A threshold shift is the vacuum step of a blank, which is the same stack with a layer of HfO₂, less this stack's.", "check_against_measurements": "This method missed its check: for six elements, differences between mean shifts were 0.32 V off, where 0.25 was allowed and predicting no change gives 0.44. That supports a large change's direction, and not its size. The other quantities are unchecked. No measured shift was compared for Rb. No measured shift was compared for U.", "limits": "There is no silicon channel, gate metal or fixed charge, and the layer was put at the interface by hand. The potentials have no explicit long-range electrostatics. PET-MAD's energies favour large dipoles more than r²SCAN's do, so it probably exaggerates differences between layers. The slab's free faces can set its gap. The melt's height is fixed by an assumed volume for each oxide, which the added thickness mostly repeats.", "note": "This is one small glass. Its step scatters from glass to glass by 0.6 to 1.2 V, depending on the layer, so only the mean of many is a prediction. A state's shares are as the DFT code divides it among the atoms, and another division would give other shares.", "zero_of_the_shifts": "The blank only adds HfO₂ to HfO₂, which should shift nothing, yet its vacuum step lies 0.26 ± 0.05 V from that of the stack with no layer, for an unknown cause. So the zero of these shifts is unsure by about that much, and those from the blank were mostly more negative than the measured ones.", "threshold_shift_of_all_cells_V": {"mean": -1.321, "standard_error": 0.109, "cells": 113, "mean_from_the_stack_with_no_layer": -1.048}, "left_out_of_the_mean_because": "the gap was under 0.2 eV", "r2SCAN": {"vacuum_step_hafnia_less_silica_eV": -0.398, "slab_gap_eV": 0.12, "highest_filled_state_shares": {"O": 0.91, "Si": 0.0, "Hf": 0.06, "U": 0.01, "Rb": 0.02}, "lowest_empty_state_shares": {"O": 0.1, "Si": 0.0, "Hf": 0.0, "U": 0.89, "Rb": 0.0}, "threshold_shift_V": -0.552, "largest_force_left_eV_per_angstrom": 0.909, "dopants": {"Rb": {"effective_coordination_number": 5.55, "oxygen_bond_angstrom": 2.95, "share_of_its_oxygens_on_Si": 0.48, "share_of_its_oxygens_on_Hf": 0.44}, "U": {"effective_coordination_number": 5.03, "oxygen_bond_angstrom": 2.045, "share_of_its_oxygens_on_Si": 0.55, "share_of_its_oxygens_on_Hf": 0.27}}, "Si_O_Si_bridges": 44, "oxygens_on_one_Si": 8, "O_O_bonds": 0}, "structure_from_the_learned_potentials": {"cell_angstrom": [10.5, 10.5, 30.0], "elements": "O O O O Si O O Si O O O Si O O Si O O Si O O O O O O O O O O Si O Si O Si O O Si O Si O O O O Si O Si O O Si O O Si Si Si O O Si O O O O O Si Si O Si Si O Si Si Si O O O O O O O O O O Hf Hf Hf Hf Hf O Hf O O Hf Hf O O O O O O O O Hf O O O Hf Hf O Hf O O Hf Hf O Hf O O Hf O O O O O O Hf O O Hf Hf Hf O O Hf Hf Hf O Hf O O O O O O O O O O U O O O Rb O U Rb Rb O O Rb O Rb Rb O", "tags": "01000010101100001000110010110110011101110110101010101000111111100011011021212121222121112212122222112212122111122221211112211211211122221111122111111111111111111", "positions_angstrom": [[1.927, 1.31, 7.79], [10.054, 0.158, 14.317], [3.949, 4.829, 6.019], [0.362, 1.265, 5.669], [1.901, 1.433, 6.157], [4.692, 8.739, 5.535], [5.262, 7.548, 14.446], [2.369, 4.428, 6.149], [9.817, 1.314, 11.951], [0.579, 6.617, 7.593], [0.143, 6.373, 11.898], [5.656, 7.328, 12.945], [9.398, 4.539, 7.37], [5.057, 4.369, 8.22], [8.849, 8.543, 6.214], [2.846, 0.21, 5.643], [0.629, 9.496, 12.178], [0.757, 1.27, 8.906], [10.086, 7.746, 5.493], [2.122, 8.178, 6.014], [8.556, 9.521, 12.566], [8.642, 4.686, 11.64], [7.41, 8.107, 5.582], [7.438, 3.297, 8.595], [5.369, 2.386, 9.901], [5.612, 6.641, 6.828], [4.739, 7.798, 9.536], [2.51, 8.461, 10.785], [5.364, 5.053, 6.789], [0.599, 3.72, 12.251], [3.223, 2.109, 12.848], [6.166, 9.104, 7.653], [8.04, 3.655, 7.118], [6.681, 3.587, 13.087], [0.061, 5.049, 9.696], [8.917, 8.125, 9.39], [9.86, 1.13, 8.102], [9.905, 10.4, 12.758], [2.779, 5.906, 10.387], [0.628, 2.483, 9.949], [2.357, 2.89, 5.595], [7.847, 9.148, 10.055], [7.038, 4.687, 12.046], [6.804, 4.389, 6.308], [0.578, 2.274, 11.562], [1.598, 4.3, 7.604], [4.414, 1.253, 12.083], [5.981, 8.136, 6.345], [6.843, 0.642, 11.425], [1.528, 5.65, 5.394], [5.404, 1.097, 10.83], [9.491, 1.085, 6.515], [6.048, 3.727, 9.345], [8.904, 10.156, 6.063], [3.611, 9.394, 7.841], [0.962, 7.053, 6.075], [1.901, 1.508, 12.082], [10.435, 8.37, 9.874], [8.577, 6.674, 10.01], [1.208, 0.02, 9.803], [6.263, 4.715, 10.586], [7.323, 9.599, 11.528], [3.63, 7.289, 10.585], [8.875, 8.168, 7.789], [4.966, 9.235, 8.732], [0.256, 5.11, 8.108], [4.233, 6.979, 12.089], [9.591, 5.697, 10.834], [3.306, 9.262, 6.241], [1.072, 9.182, 10.65], [5.01, 10.373, 9.835], [8.444, 2.309, 6.295], [2.587, 6.579, 24.544], [2.376, 9.323, 17.183], [2.583, 1.33, 24.547], [2.515, 2.703, 20.632], [6.084, 9.019, 24.602], [9.45, 2.782, 20.222], [4.332, 1.37, 22.592], [3.352, 3.705, 12.422], [9.585, 5.208, 23.072], [4.335, 2.623, 24.177], [0.836, 7.872, 24.174], [9.698, 4.412, 19.022], [7.834, 7.872, 24.174], [6.31, 2.644, 20.146], [1.036, 6.764, 20.488], [9.596, 0.209, 20.943], [7.834, 1.372, 22.592], [0.835, 2.622, 24.175], [0.78, 1.652, 20.441], [2.585, 9.02, 24.606], [9.818, 9.309, 17.005], [0.836, 4.093, 22.786], [0.831, 1.371, 22.59], [2.585, 3.771, 24.604], [9.584, 6.576, 24.544], [7.832, 6.622, 22.59], [4.394, 5.49, 18.822], [2.424, 9.612, 19.21], [6.083, 6.579, 24.544], [9.585, 3.768, 24.598], [0.814, 0.39, 18.895], [2.587, 10.458, 23.077], [9.554, 9.618, 18.973], [6.084, 1.33, 24.547], [6.085, 5.208, 23.073], [6.056, 5.334, 20.993], [8.535, 7.984, 19.32], [7.673, 6.639, 20.432], [4.392, 1.476, 20.371], [7.834, 9.345, 22.786], [6.085, 10.459, 23.077], [9.585, 9.016, 24.598], [6.085, 3.77, 24.601], [7.768, 1.335, 20.468], [4.333, 6.62, 22.587], [0.947, 3.019, 18.654], [2.484, 0.198, 20.979], [0.916, 5.564, 18.927], [0.782, 1.373, 16.329], [4.334, 4.093, 22.787], [4.334, 7.87, 24.174], [6.02, 7.779, 20.113], [6.456, 3.505, 17.056], [7.835, 2.623, 24.175], [1.003, 3.311, 16.679], [5.969, 4.057, 18.74], [4.335, 9.343, 22.788], [2.634, 5.42, 20.933], [2.715, 4.164, 19.153], [4.501, 6.652, 20.485], [9.586, 10.458, 23.075], [0.839, 9.344, 22.788], [2.585, 5.208, 23.074], [7.834, 4.095, 22.785], [4.139, 0.107, 18.999], [9.662, 5.697, 20.849], [6.081, 0.274, 21.007], [9.812, 4.227, 16.969], [2.937, 7.79, 19.927], [9.585, 1.326, 24.547], [0.834, 6.619, 22.59], [8.046, 0.432, 18.754], [0.602, 8.534, 19.825], [2.008, 5.303, 12.276], [2.597, 4.286, 17.054], [4.226, 2.884, 18.851], [6.135, 8.702, 12.148], [7.877, 2.194, 15.149], [1.825, 5.424, 14.12], [0.904, 9.978, 15.866], [9.25, 6.743, 14.448], [3.217, 6.857, 16.345], [3.158, 1.82, 14.394], [6.792, 6.215, 12.656], [6.135, 9.246, 17.761], [7.808, 5.161, 19.008], [4.787, 4.092, 15.039], [3.487, 9.528, 13.521], [1.143, 8.361, 14.964]]}, "structure_after_r2SCAN": {"cell_angstrom": [10.5, 10.5, 30.0], "elements": "O O O O Si O O Si O O O Si O O Si O O Si O O O O O O O O O O Si O Si O Si O O Si O Si O O O O Si O Si O O Si O O Si Si Si O O Si O O O O O Si Si O Si Si O Si Si Si O O O O O O O O O O Hf Hf Hf Hf Hf O Hf O O Hf Hf O O O O O O O O Hf O O O Hf Hf O Hf O O Hf Hf O Hf O O Hf O O O O O O Hf O O Hf Hf Hf O O Hf Hf Hf O Hf O O O O O O O O O O U O O O Rb O U Rb Rb O O Rb O Rb Rb O", "tags": "01000010101100001000110010110110011101110110101010101000111111100011011021212121222121112212122222112212122111122221211112211211211122221111122111111111111111111", "positions_angstrom": [[1.927, 1.31, 7.79], [10.433, 0.72, 14.233], [3.949, 4.829, 6.019], [0.362, 1.265, 5.669], [1.901, 1.433, 6.157], [4.692, 8.739, 5.535], [5.535, 7.749, 14.36], [2.369, 4.428, 6.149], [9.943, 1.408, 11.752], [0.579, 6.617, 7.593], [0.209, 6.373, 11.947], [5.864, 7.412, 12.866], [9.398, 4.539, 7.37], [5.057, 4.369, 8.22], [8.849, 8.543, 6.214], [2.846, 0.21, 5.643], [0.626, 9.536, 12.179], [0.757, 1.27, 8.906], [10.086, 7.746, 5.493], [2.122, 8.178, 6.014], [8.624, 9.847, 12.759], [8.708, 4.643, 11.6], [7.41, 8.107, 5.582], [7.438, 3.297, 8.595], [5.325, 2.329, 9.739], [5.612, 6.641, 6.828], [4.726, 7.77, 9.504], [2.55, 8.481, 10.809], [5.364, 5.053, 6.789], [0.745, 3.81, 12.15], [3.33, 2.178, 12.793], [6.166, 9.104, 7.653], [8.04, 3.655, 7.118], [6.771, 3.588, 13.132], [0.083, 5.106, 9.694], [9.048, 8.146, 9.392], [9.86, 1.13, 8.102], [10.054, 10.637, 12.791], [2.802, 5.911, 10.604], [0.732, 2.583, 9.83], [2.357, 2.89, 5.595], [8.192, 9.311, 10.122], [7.116, 4.654, 12.06], [6.804, 4.389, 6.308], [0.699, 2.365, 11.427], [1.598, 4.3, 7.604], [4.572, 1.419, 12.063], [5.981, 8.136, 6.345], [6.93, 0.726, 11.289], [1.528, 5.65, 5.394], [5.467, 1.12, 10.759], [9.491, 1.085, 6.515], [6.046, 3.704, 9.331], [8.904, 10.156, 6.063], [3.611, 9.394, 7.841], [0.962, 7.053, 6.075], [2.052, 1.645, 11.934], [10.609, 8.278, 9.807], [8.628, 6.745, 10.08], [1.182, 0.053, 9.84], [6.269, 4.613, 10.627], [7.541, 9.751, 11.547], [3.68, 7.313, 10.633], [8.875, 8.168, 7.789], [4.966, 9.235, 8.732], [0.256, 5.11, 8.108], [4.368, 7.097, 12.099], [9.628, 5.715, 10.858], [3.306, 9.262, 6.241], [1.102, 9.194, 10.666], [4.978, 10.322, 9.897], [8.444, 2.309, 6.295], [3.408, 8.177, 24.474], [3.089, 10.911, 17.091], [3.403, 2.928, 24.476], [3.357, 4.278, 20.532], [6.905, 10.617, 24.532], [10.232, 4.383, 20.272], [5.152, 2.967, 22.522], [3.373, 3.83, 12.662], [10.406, 6.806, 23.002], [5.156, 4.221, 24.106], [1.657, 9.469, 24.104], [10.503, 5.983, 19.066], [8.654, 9.47, 24.104], [7.161, 4.238, 20.004], [1.868, 8.34, 20.405], [10.421, 1.793, 20.875], [8.655, 2.97, 22.521], [1.656, 4.219, 24.105], [1.6, 3.225, 20.394], [3.406, 10.618, 24.536], [10.608, 10.806, 16.995], [1.657, 5.691, 22.716], [1.652, 2.969, 22.52], [3.406, 5.369, 24.534], [10.404, 8.174, 24.474], [8.653, 8.22, 22.519], [5.163, 7.046, 18.732], [3.232, 11.196, 19.114], [6.904, 8.176, 24.474], [10.406, 5.365, 24.527], [1.634, 1.997, 18.819], [3.408, 12.056, 23.007], [10.393, 11.217, 18.957], [6.905, 2.928, 24.476], [6.905, 6.806, 23.003], [6.867, 6.908, 20.901], [9.33, 9.612, 19.3], [8.469, 8.244, 20.379], [5.22, 3.056, 20.281], [8.655, 10.943, 22.716], [6.906, 12.056, 23.006], [10.406, 10.614, 24.527], [6.906, 5.368, 24.531], [8.594, 2.942, 20.409], [5.153, 8.218, 22.517], [1.659, 4.575, 18.669], [3.311, 1.782, 20.894], [1.724, 7.137, 18.834], [1.219, 2.837, 15.975], [5.155, 5.691, 22.717], [5.155, 9.468, 24.104], [6.804, 9.335, 20.034], [7.257, 5.297, 16.893], [8.656, 4.221, 24.105], [1.576, 4.697, 16.642], [6.777, 5.694, 18.645], [5.156, 10.941, 22.717], [3.441, 6.993, 20.85], [3.495, 5.673, 19.033], [5.285, 8.201, 20.415], [10.407, 12.056, 23.004], [1.659, 10.942, 22.718], [3.406, 6.806, 23.004], [8.655, 5.692, 22.715], [4.934, 1.715, 18.886], [10.483, 7.294, 20.781], [6.897, 1.876, 20.92], [10.474, 5.712, 17.009], [3.759, 9.346, 19.763], [10.406, 2.924, 24.477], [1.654, 8.217, 22.52], [8.912, 2.065, 18.672], [1.436, 10.135, 19.808], [2.019, 5.412, 12.476], [3.264, 5.588, 16.93], [5.067, 4.465, 18.738], [6.378, 8.725, 11.999], [8.682, 3.352, 15.426], [1.676, 5.397, 14.347], [1.608, 11.331, 15.684], [9.441, 7.925, 15.618], [3.923, 8.266, 16.516], [3.199, 1.641, 14.281], [6.873, 6.199, 12.582], [6.966, 10.843, 17.847], [8.631, 6.796, 18.921], [5.254, 4.68, 15.188], [3.698, 9.583, 13.276], [1.846, 9.52, 15.181]]}, "run_times": ["melt and quench of 2 cells with the learned potential PET-MAD, 64 runs (161 atoms): 2,244 to 7,553 s each on 4 vCPUs (AMD EPYC, Intel Xeon).", "r²SCAN relaxation, 122 runs (161 atoms): 326 to 2,683 s each on 16 vCPUs (AMD EPYC, Intel Xeon).", "HSE06 single point, 2 runs (161 atoms): 611 to 837 s each on 16 vCPUs (AMD EPYC)."]}